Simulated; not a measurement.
{"material": "amorphous Si oxynitride with 32% N", "nominal_atomic_percent": {"N": 20.25, "O": 43.04, "Si": 36.71}, "how_its_cells_were_made": "The learned potential PET-MAD-S 1.6 cooled 6 melts of about 98 atoms (starting temperature 3900 to 4200 K) at 86 to 92 K/ps, with its pressure corrected to DFT's, to 45% of their starting temperature, and then to 300 K in a few ps. VASP, in r²SCAN+rVV10 without spin, then relaxed each glass's atoms and volume at 0 K. Springs kept the hot anions from pairing. So fast a quench leaves more disorder than a real glass has, and the composition may really crystallise or unmix.", "cell": "Number 5 of 6. One cell's values scatter about the glass's.", "atoms_in_the_cell": {"N": 20, "O": 42, "Si": 36}, "structure": {"method": "A learned potential's quench, last relaxed in r²SCAN+rVV10 by our DFT code.", "cubic_cell_side_angstrom": 10.826, "positions_angstrom": {"N": [[4.87, 7.4, 9.52], [5.53, 10.01, 10.08], [5.9, 1.87, 5.83], [1.57, 7.77, 2.54], [9.55, 7.34, 0.36], [5.75, 6.81, 4.34], [0.54, 10.66, 9.43], [4.46, 7.36, 7.05], [0.7, 5.9, 4.45], [4.93, 0.77, 7.75], [7.1, 2.18, 8.79], [10.16, 3.96, 4.27], [7.13, 7.16, 2.3], [4.95, 3.26, 3.82], [4.5, 8.08, 1.57], [10.11, 10.34, 6.87], [6.75, 3.2, 0.8], [6.67, 6.17, 7.07], [5.06, 5.32, 1.83], [8.68, 10.07, 9.7]], "O": [[10.12, 10.14, 4.04], [7.63, 0.86, 0.65], [9.44, 2.21, 7.35], [3.02, 0.27, 9.46], [3.29, 2.45, 5.83], [2.76, 8.18, 4.83], [10.8, 5.7, 9.28], [10.54, 8.28, 8.68], [8.01, 8.68, 4.29], [1.54, 10.49, 5.24], [7.68, 0.35, 6.97], [2.53, 6.1, 8.81], [8.49, 6.81, 8.75], [9.83, 2.28, 9.84], [8.54, 9.7, 1.86], [3.07, 9.96, 2.99], [6.84, 8.73, 8.11], [6.64, 1.43, 3.05], [9.97, 7.81, 2.76], [2.51, 8.69, 8.71], [4.39, 4.9, 5.98], [1.44, 1.95, 0.15], [1.11, 3.4, 2.36], [0.29, 8.2, 5.35], [8.91, 2.4, 2.44], [6.96, 8.29, 10.81], [8.42, 4.32, 8.55], [10.81, 5.54, 1.92], [5.46, 4.31, 9.93], [4.04, 10.67, 5.34], [7.6, 3.4, 4.49], [10.25, 0.47, 0.84], [8.56, 6.13, 4.43], [7.29, 5.78, 0.17], [1.85, 4.46, 10.75], [2.44, 9.41, 0.45], [3.01, 4.57, 3.75], [9.52, 5.54, 6.63], [1.24, 7.04, 0.18], [4.88, 1.76, 10.25], [9.21, 1.43, 4.96], [3.48, 3.16, 1.44]], "Si": [[4.58, 0.45, 9.38], [0.48, 4.66, 3.19], [0.13, 1.22, 10.41], [1.44, 5.8, 9.98], [8.24, 5.66, 7.64], [3.46, 7.37, 8.48], [2.05, 9.87, 9.74], [1.93, 3.25, 0.96], [5.2, 8.45, 0.01], [6.11, 4.77, 0.55], [0.15, 7.14, 1.54], [9.9, 7.03, 9.53], [4.35, 1.2, 6.17], [8.83, 10.62, 0.57], [3.83, 3.76, 4.99], [10.12, 9.83, 8.59], [6.31, 2.43, 4.3], [9.18, 9.12, 3.24], [6.08, 2.78, 10.06], [5.26, 6.27, 5.95], [7.09, 9.46, 9.52], [5.88, 7.4, 8.05], [7.45, 7.18, 3.98], [0.09, 9.79, 5.44], [9.04, 2.76, 4.03], [2.88, 9.81, 4.6], [7.92, 7.12, 0.81], [7.48, 2.01, 1.77], [2.84, 8.75, 1.89], [6.49, 1.37, 7.37], [8.75, 2.76, 8.69], [9.93, 5.49, 5.06], [4.14, 4.08, 2.59], [5.43, 6.87, 2.55], [9.13, 0.88, 6.47], [1.34, 7.48, 4.25]]}}, "density": {"method": "The volume that VASP's r²SCAN+rVV10 gave after the learned potential's quench.", "known_error": "It was 4% from the measured density (root mean square) in 45 oxide glasses and dense films.", "g_per_cm3": 2.57}, "thermal_conductivity": {"method": "Calculated by the harmonic theory of Allen and Feldman, in r²SCAN+rVV10 without spin, by our plane-wave PAW DFT code. That relaxed the cell's atoms again at its volume, to 0.003 eV/Å, and found its force constants by perturbation theory, at 500 eV and Γ. They were interpolated to 4×4×4 wavevectors, with the long-ranged forces of the Born charges. A mode's diffusivity sums its couplings to the others by the heat flux, and we gave that sum's delta function a Gaussian's standard deviation of 1.7 meV, which is four spacings of the lower half of the modes. The modes have Bose–Einstein statistics, and the structure is frozen at every temperature. Anharmonicity, the long free paths of sound waves, any electrons' heat and a film's interfaces are left out.", "known_error": "It usually reads low, and it failed its check on films. For about 55 bulk oxide glasses at room temperature, it gave a median 0.8 of the measured value, and 0.65 to 1.1 for eight in ten. About a quarter of those were measured as diffusivities, which we multiplied by our own heat capacities. For 19 oxide and nitride films the median was 0.8 too, but that range was 0.5 to 1.6, and it predicted the changes between one laboratory's films no better than assuming none. In–Zn and In–Ga–Zn oxides read 0.45 to 0.75, and no oxide of Hf or Zr could be checked. Other temperatures are nearly unchecked, and the cold values can be much lower still, as Si₃N₄'s was at 100 K.", "at_300_k_w_per_m_k": 0.989, "along_x_y_and_z_at_300_k_w_per_m_k": [0.941, 0.953, 1.07], "by_temperature_w_per_m_k": {"100 K": 0.41, "150 K": 0.618, "200 K": 0.776, "250 K": 0.896, "300 K": 0.989, "400 K": 1.12, "500 K": 1.2, "600 K": 1.25}}, "dielectric_response": {"method": "Perturbation theory in r²SCAN+rVV10 by our DFT code, on a shifted 2×2×2 mesh, with the ions' part from the harmonic modes at Γ. One soft mode can dominate that part in a cell.", "known_error": "These weren't themselves checked against measurements. In 356 oxide cells both constants were a median 2% above those of a method in VASP, whose static constant erred by about 25% against measured oxides. That one was 1.6 to 1.8 times too high for five of nine films with much La or Zr, and only 0.4 to 0.6 of the four highest measured constants, those of Nb₂O₅, SrTa₂O₆, LaLuO₃ and a bismuth borate.", "electronic_dielectric_constant": 2.73, "static_dielectric_constant": 5.1, "mean_born_charges_e": {"N": -2.09, "O": -1.73, "Si": 3.18}}, "run_times": ["r²SCAN+rVV10 relaxation, perturbation theory with a field and Allen–Feldman sums in our DFT code (98 atoms): 353 s on 16 vCPUs (AMD EPYC)."]}